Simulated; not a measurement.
{"formula": "DyGa", "space_group": "Cmcm", "property": "optical response and colour of a metal", "method": {"name": "r²SCAN", "program": "our DFT code", "known_error": "In our tests on 21 metals, its reflectance near 633 nm missed the measured one by 4 percentage points in the median, but by 19 to 28 in copper, TiN and AuAl₂, and in an earlier test by 38 in VN."}, "notes": ["The spectrum is that of independent particles, without local fields or spin–orbit coupling. The free electrons' damping isn't calculated, but taken as 0.1 eV. The transitions between bands are smeared by 0.1 eV, and their lifetimes, which would smooth peaks and dips, are left out.", "A reflectance is a flat surface's at normal incidence, and the colour is that of its mirror reflection in daylight. They and ε are means over polarisations. The film is free-standing and has that mean ε, and the sunlight is AM1.5G. The sphere is far smaller than the wavelength, and a value for a range is a mean over photon energy.", "These are the figures of the magnetic order that is given, and can change much with that order. The plasma energy and colour can be far off if the moments are false. The 4f electrons of Dy are held in the core, so every transition from or to them is missing.", "The lowest plasmon is taken as the first energy at which ε₁ rises through zero with an ε₂ under 2, or under 5 if that zero is sharp. The strongest peak of energy loss can lie far higher. Over 8 eV ε₁ often grazes zero, so the plasmon can be many eV wide, and another zero could have counted. Its energy hasn't been tested against measurement.", "The remaining notes are on the crystal's structure and ground state.", "Dy is calculated as trivalent, with its 4f electrons held in the core, so their moment and levels are left out. Its PAW file is pslibrary's, regenerated with an added f projector that was set by agreement with VASP."], "caution": "The crystal's structure or ground state is in some doubt; see the notes after the results.", "structure": {"cell": {"a": 4.311, "b": 10.823, "c": 4.051}, "sites": [["Dy", "4c", 0, 0.1391, 0.25], ["Ga", "4c", 0, 0.4254, 0.25]], "relaxed_in": "r²SCAN", "starting_structure": "a measured one from the Crystallography Open Database"}, "values": {"unscreened_plasma_energy_of_free_electrons_eV": 3.2, "least_unscreened_plasma_energy_over_polarisations_eV": 2.59, "polarisation_of_plasmon_and_onset": "along c", "lowest_plasmon_eV": 13.63, "interband_onset_eV": null, "reflectance_percent": {"450 nm": 37, "550 nm": 44, "633 nm": 46, "650 nm": 47}, "permittivity_at_633_nm": {"ε1": 2.5, "ε2": 15}, "interband_ε2": {"0.5 eV": 28, "0.75 eV": 28, "1 eV": 24, "1.25 eV": 19, "1.5 eV": 18, "2 eV": 15, "3 eV": 10, "5 eV": 12}, "colour_CIELAB": {"L*": 72, "a*": 0, "b*": 7, "C*": 7}, "sunlight_absorbed_by_an_opaque_piece_percent": 51, "daylight_through_a_10_nm_film_percent": 34, "width_of_hyperbolic_range_eV": 0.0, "absorption_of_a_small_sphere_in_water_um2_per_um3": {"400 to 700 nm": 19, "700 to 1350 nm": 7.0}, "mean_interband_ε2_from_800_to_2500_nm": 23}, "ground_state": {"method": "r²SCAN", "program": "our DFT code", "energy_above_hull_meV_per_atom": 0, "magnetic_order_without_4f_moments": "ferromagnetic"}, "notes_on_the_results": {"notes": ["The free electrons' plasma energy is 3.20 eV (3.1 along a, 2.6 along b and 3.8 along c). The plasmon is given for light polarised along c, where the crystal conducts best. That polarisation's ε₁ first rises through zero at 2.06 eV, but with an ε₂ of 8.1 that is too damped to count as a plasmon. The lowest zero that is sharp, or has little loss, is the plasmon at 13.63 eV.", "Up to 8 eV, the mean ε₂ of the transitions between bands has a local peak of 12 at 5.1 eV. For light polarised along c, the ε₂ of the transitions between bands is already over 1 at 0.3 eV, the lowest energy that is looked at, so no onset is given. A clear window, in which it stays under 1 just above the plasmon, is looked for only where the plasmon lies under 5 eV.", "At 633 nm, by axis, ε is 3.7 + 13i along a, 5.4 + 23i along b and −1.6 + 9.2i along c. Depending on the polarisation, it reflects 42% along a, 52% along b and 45% along c, a contrast of 10 points.", "The absorption of a small sphere of it in water has no strong, clear peak between 0.5 and 5 eV, but rises to 40 μm² per μm³ by 5 eV. The sphere's plasmon needs ε₁ near −3.5 and a small ε₂.", "From 0.44 eV to 2.06 eV, ε₁ is negative for one polarisation and positive for another, and that is the widest of several such stretches. But to count as hyperbolic it has to be larger in size than ε₂ in both, and no such range is 0.05 eV wide. Within that stretch it comes nearest at 1.51 eV, where ε is 5.1 + 15i along a, 5.0 + 22i along b and −5.8 + 17i along c.", "The remaining notes are on the crystal's structure and ground state.", "DFT often gives a metal weak moments, outside its 4f shells, that the real one lacks, so this one's may not be real."]}, "run_times": {"this_property": ["Our DFT code, r²SCAN single point with independent-particle optics (4 atoms, 2,160 k-points, 38 empty bands, spin-polarised): 4.7 min on 16 vCPUs (AMD EPYC)."]}}